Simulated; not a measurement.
{"material": "amorphous Ge₄₆Si₁₇Se₃₇", "family": "infrared chalcogenide glasses", "design": {"base": "Ge", "second": "Si", "second_percent": 17, "third": "Se", "third_percent": 37, "fourth": null, "fourth_percent": 0}, "nominal_atomic_percent": {"Ge": 46.0, "Se": 37.0, "Si": 17.0}, "method": "One cell of this glass, which learned potentials quenched from the melt and DFT then relaxed. One cell's values scatter about the glass's. The melts were cooled under a load, which was chosen to bring six trial glasses near their measured densities. So fast a quench leaves more disorder than a real glass has, and the composition may really crystallise or unmix. VASP then calculated the cells in r²SCAN+rVV10 at one k-point, without spin. A cell counts as relaxed if no force is over 0.15 eV/Å. A learned potential proposes how the ions follow a strain or a field, and directions in which it slides are pinned. That can leave one cell's modulus a fifth too high. The moduli are Voigt's averages, an upper bound. Neighbours are counted within 0.4 Å of the sum of their covalent radii but not across four-membered rings, and their means are over the atoms. The mean bond length averages each kind of bond's median. The formation energy is from the elements' crystals and molecules, whose runs had their own cutoff and k-meshes, with no correction. The electrons' responses are plain r²SCAN's. The spectrum is of independent electrons on a finer mesh, with the empty bands raised by HSE06's shift. Tauc's line is fitted where α is 100,000 to 400,000 per cm. The index is at 1550 nm, from that spectrum alone. The index leaves out the defects' absorption, below the Tauc gap or under 0.25 eV in r²SCAN. A nearly gapless cell's index can be a fifth from the others'.", "check_against_measurements": {"summary": "Against measurements on chalcogenide films and glasses, this method's mean error, and its root-mean-square error in a change, were: density 3% low and 4% (32 cases, and 1 with no value); Young's modulus 14% low and 20% (32 cases); index 7% high and 11% (18 cases); dielectric constant κ 4% high and 24% (8 cases, and 2 with no value); Tauc gap 22% low and 29% (27 cases). Over amorphous materials of all sorts, they were 1% high and 2% for 50 bond lengths, and 1% high and 13% for 53 coordination numbers. Between like materials the Tauc gap did no better than predicting no change. There were too few cases to judge dielectric constant κ. No formation energy or thermal conductivity was compared.", "properties": {"density": {"bar": "met", "least_change_taken_as_resolved": "10%"}, "Young's modulus": {"bar": "missed, with an error in a change of 20%, against a bar of 13% and 44% for predicting no change", "least_change_taken_as_resolved": "22%"}, "refractive index": {"bar": "missed, with an error in a change of 11%, against a bar of 3.5% and 22% for predicting no change", "least_change_taken_as_resolved": "13%"}, "mean bond length": {"bar": "missed, with an error in a change of 2.7% among films, against a bar of 2% and 22% for predicting no change", "least_change_taken_as_resolved": "4%"}, "mean coordination number": {"bar": "missed, with an error in a change of 13% (15% among films), against a bar of 10% and 69% for predicting no change", "least_change_taken_as_resolved": "17%"}}, "failed": {"Tauc gap, between like materials": "an error in a change of 29%, against a bar of 9% and 24% for predicting no change"}}, "atoms_in_the_cell": {"Ge": 46, "Se": 37, "Si": 17}, "density_g_per_cm3": 4.436, "youngs_modulus_gpa": 49.131, "mean_coordination": 3.26, "mean_bond_length_angstrom": 2.427, "formation_energy_ev_per_atom": -0.062, "bulk_modulus_gpa": 33.039, "shear_modulus_gpa": 19.619, "failures": [], "structure_from_the_learned_potential": {"cubic_cell_side_angstrom": 13.668, "positions_angstrom": {"Ge": [[7.066, 2.622, 0.34], [6.959, 11.771, 7.242], [1.115, 8.74, 8.951], [4.193, 7.354, 0.591], [7.64, 5.004, 5.699], [7.765, 0.387, 13.117], [9.892, 0.185, 5.195], [7.086, 12.437, 1.991], [12.184, 2.46, 3.336], [1.818, 0.486, 8.289], [5.612, 6.268, 2.344], [13.198, 13.486, 9.241], [12.076, 5.371, 12.762], [5.519, 11.773, 5.25], [11.899, 11.954, 4.612], [0.549, 6.167, 0.194], [8.964, 13.416, 7.563], [7.796, 9.311, 12.478], [10.259, 6.551, 8.162], [10.03, 11.743, 10.705], [7.244, 9.407, 8.134], [1.231, 6.837, 10.422], [2.704, 8.237, 2.442], [7.715, 1.541, 4.464], [5.218, 7.294, 10.487], [3.02, 10.292, 9.603], [10.449, 8.05, 10.105], [3.155, 11.681, 5.844], [1.21, 8.322, 6.519], [0.286, 7.638, 2.152], [3.352, 5.701, 10.74], [11.521, 13.101, 0.445], [8.63, 9.746, 10.192], [7.827, 6.811, 7.633], [5.297, 8.829, 12.494], [1.308, 10.244, 4.951], [11.154, 1.296, 12.394], [13.195, 5.133, 10.61], [10.739, 5.513, 3.523], [10.407, 3.561, 2.072], [5.845, 0.047, 3.761], [10.762, 7.44, 12.475], [0.285, 12.708, 3.378], [3.721, 1.359, 3.136], [2.988, 5.404, 13.236], [8.073, 3.127, 2.592]], "Se": [[10.879, 12.231, 8.41], [0.309, 12.222, 11.213], [11.161, 7.939, 6.457], [11.252, 9.9, 3.395], [8.483, 3.912, 12.52], [3.218, 0.065, 1.058], [4.813, 8.79, 8.591], [3.672, 0.809, 11.26], [13.296, 11.235, 6.466], [3.934, 4.956, 3.437], [9.507, 10.746, 13.554], [11.911, 1.521, 5.504], [8.104, 1.091, 9.451], [1.004, 2.647, 13.164], [8.482, 7.144, 13.121], [2.872, 6.561, 6.43], [12.422, 9.457, 9.493], [3.751, 10.577, 11.877], [3.851, 3.979, 9.136], [3.717, 10.446, 2.405], [7.61, 10.17, 2.543], [0.613, 11.329, 1.369], [7.083, 5.981, 9.767], [10.922, 2.809, 8.942], [5.452, 12.832, 8.807], [4.565, 3.488, 0.158], [5.741, 7.904, 4.454], [1.024, 8.082, 12.461], [6.271, 12.265, 13.412], [9.18, 0.137, 1.503], [6.73, 2.836, 6.258], [9.062, 7.08, 3.032], [9.984, 4.41, 5.56], [13.183, 0.835, 1.867], [0.364, 4.054, 3.373], [1.743, 1.543, 6.169], [13.476, 4.787, 7.041]], "Si": [[2.541, 2.235, 9.836], [7.571, 5.363, 3.295], [11.508, 9.589, 13.312], [3.328, 12.244, 8.148], [2.323, 13.6, 4.62], [0.609, 3.013, 10.919], [10.61, 3.48, 13.34], [13.058, 6.118, 3.8], [12.38, 1.74, 10.411], [9.268, 0.308, 11.252], [12.187, 10.812, 11.388], [5.622, 10.072, 3.628], [13.099, 6.822, 6.042], [3.119, 1.723, 13.251], [11.892, 4.83, 8.66], [12.727, 9.677, 1.695], [3.556, 7.0, 4.353]]}}, "structure_relaxed_by_dft": {"cubic_cell_side_angstrom": 13.614, "positions_angstrom": {"Ge": [[7.089, 2.561, 0.316], [6.96, 11.733, 7.215], [1.043, 8.728, 8.895], [4.055, 7.349, 0.526], [7.537, 5.15, 5.582], [7.892, 0.364, 13.175], [9.506, 0.191, 5.088], [7.182, 12.413, 2.099], [12.057, 2.343, 3.296], [1.876, 0.557, 8.171], [5.601, 6.379, 2.195], [13.23, 13.348, 9.086], [12.027, 5.356, 12.764], [5.562, 11.833, 5.235], [11.859, 11.859, 4.782], [0.533, 6.208, 0.174], [8.818, 13.486, 7.558], [7.704, 9.315, 12.502], [10.152, 6.474, 8.118], [9.997, 11.701, 10.596], [7.198, 9.361, 8.116], [1.188, 6.882, 10.415], [2.688, 8.218, 2.465], [7.618, 1.792, 4.564], [5.116, 7.324, 10.456], [2.895, 10.343, 9.612], [10.297, 7.953, 10.078], [3.216, 11.618, 5.812], [1.269, 8.171, 6.499], [0.287, 7.596, 2.161], [3.274, 5.727, 10.858], [11.596, 12.93, 0.423], [8.521, 9.708, 10.201], [7.731, 6.824, 7.584], [5.213, 8.846, 12.471], [1.393, 10.146, 5.014], [11.244, 1.234, 12.385], [13.14, 5.12, 10.585], [10.71, 5.469, 3.522], [10.33, 3.518, 2.07], [5.873, 0.171, 3.772], [10.639, 7.352, 12.442], [0.277, 12.528, 3.421], [3.692, 1.294, 3.04], [2.874, 5.259, 13.34], [7.976, 3.195, 2.55]], "Se": [[10.737, 12.214, 8.285], [0.384, 12.017, 11.039], [11.116, 7.851, 6.427], [11.244, 9.894, 3.361], [8.542, 3.811, 12.383], [3.266, 0.03, 0.947], [4.733, 8.786, 8.543], [3.704, 0.838, 11.099], [13.475, 11.168, 6.611], [3.998, 4.932, 3.308], [9.517, 10.68, 13.545], [11.666, 1.413, 5.422], [8.025, 1.134, 9.557], [1.136, 2.705, 13.105], [8.338, 7.115, 13.126], [2.843, 6.317, 6.344], [12.203, 9.386, 9.321], [3.696, 10.625, 11.873], [3.803, 4.116, 9.118], [3.697, 10.439, 2.467], [7.595, 10.104, 2.588], [0.656, 11.246, 1.342], [7.028, 6.039, 9.755], [10.948, 2.693, 8.913], [5.46, 12.743, 8.834], [4.804, 3.462, 0.027], [5.71, 7.91, 4.512], [0.792, 8.189, 12.398], [6.354, 12.214, 13.45], [9.302, 0.089, 1.644], [6.462, 3.134, 6.248], [9.146, 7.146, 3.027], [9.849, 4.406, 5.552], [13.177, 0.768, 1.872], [0.323, 3.927, 3.376], [1.775, 1.54, 6.018], [13.303, 4.638, 6.944]], "Si": [[2.571, 2.309, 9.725], [7.56, 5.485, 3.163], [11.487, 9.489, 13.219], [3.336, 12.219, 8.116], [2.327, 13.463, 4.518], [0.656, 2.995, 10.866], [10.631, 3.428, 13.292], [13.028, 6.023, 3.784], [12.434, 1.631, 10.353], [9.303, 0.299, 11.245], [12.114, 10.696, 11.265], [5.608, 10.063, 3.673], [13.058, 6.72, 6.014], [3.279, 1.744, 13.134], [11.821, 4.766, 8.652], [12.696, 9.607, 1.664], [3.569, 6.921, 4.321]]}}, "run_times": ["melt and quench on a learned NEP in LAMMPS, and an anneal on PET-MAD-S 1.6, 6 runs (100 atoms): 765 to 999 s each on 4 vCPUs (AMD EPYC, Intel Xeon).", "r²SCAN+rVV10 relaxation in VASP, 6 runs (100 atoms): 310 to 668 s each on 16 vCPUs (AMD EPYC, Intel Xeon).", "r²SCAN response to a field in VASP, 4 runs (100 atoms): 1,581 to 2,687 s each on 16 vCPUs (AMD EPYC, Intel Xeon).", "r²SCAN+rVV10 force constants in VASP, 4 runs (100 atoms): 354 to 676 s each on 16 vCPUs (AMD EPYC, Intel Xeon).", "r²SCAN+rVV10 elastic constants in VASP, 6 runs (100 atoms): 639 to 879 s each on 16 vCPUs (AMD EPYC, Intel Xeon).", "HSE06 levels in VASP, 4 runs (100 atoms): 99 to 181 s each on 16 vCPUs (AMD EPYC).", "r²SCAN optical spectrum in VASP, 4 runs (100 atoms): 384 to 448 s each on 16 vCPUs (AMD EPYC)."]}